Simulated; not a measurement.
{"material": "amorphous SiO₂/largely crystalline HfO₂ with an oxide layer of 75% Ti and 25% Mg", "family": "dipole layers between amorphous silica and largely crystalline hafnia", "design": {"dopant": "Mg", "codopant": "Ti", "share": 75}, "added_cations_1e14_per_cm2": {"Mg": 1.81, "Ti": 5.44}, "method": "Learned potentials made this structure. NEP89 quenched the two films, and PET-MAD relaxed them, and then, with every mass set to 25 u, melted the middle of the stack at 5000 K, held it at 3200 K for 4.5 ps, cooled it to 1400 K in 9 ps and then to 100 K, and relaxed it. r²SCAN at 500 eV (PAW, Γ point, dipole correction) then relaxed it for up to 12 steps, towards 0.12 eV/Å. Atoms tagged 0 stayed where the potentials put them, and those tagged 2 moved as one body. The undoped stacks' and crystalline oxides' values were calculated beforehand in the DFT code, with the same PAW files. A threshold shift is the vacuum step of a blank, which is the same stack with a layer of HfO₂, less this stack's.", "check_against_measurements": "This method missed its check: for six elements, differences between mean shifts were 0.32 V off, where 0.25 was allowed and predicting no change gives 0.44. That supports a large change's direction, and not its size. The other quantities are unchecked. Measured with Ti alone, in other stacks: about +0.25 V for 1 nm of its oxide (Maeng et al., Applied Physics Letters 96, 082905, 2010).", "limits": "There is no silicon channel, gate metal or fixed charge, and the layer was put at the interface by hand. The potentials have no explicit long-range electrostatics. PET-MAD's energies favour large dipoles more than r²SCAN's do, so it probably exaggerates differences between layers. The slab's free faces can set its gap. The melt's height is fixed by an assumed volume for each oxide, which the added thickness mostly repeats.", "note": "This is one small glass. Its step scatters from glass to glass by 0.6 to 1.2 V, depending on the layer, so only the mean of many is a prediction. A state's shares are as the DFT code divides it among the atoms, and another division would give other shares.", "zero_of_the_shifts": "The blank only adds HfO₂ to HfO₂, which should shift nothing, yet its vacuum step lies 0.26 ± 0.05 V from that of the stack with no layer, for an unknown cause. So the zero of these shifts is unsure by about that much, and those from the blank were mostly more negative than the measured ones. This layer's mean shift is negative from the blank and positive from the stack with no layer, so the calculation doesn't show which way it moves a threshold.", "threshold_shift_of_all_cells_V": {"mean": -0.209, "standard_error": 0.064, "cells": 125, "mean_from_the_stack_with_no_layer": 0.057}, "r2SCAN": {"vacuum_step_hafnia_less_silica_eV": -2.437, "slab_gap_eV": 2.575, "highest_filled_state_shares": {"Si": 0.04, "O": 0.94, "Hf": 0.0, "Ti": 0.0, "Mg": 0.02}, "lowest_empty_state_shares": {"Si": 0.0, "O": 0.19, "Hf": 0.02, "Ti": 0.78, "Mg": 0.0}, "threshold_shift_V": 0.821, "largest_force_left_eV_per_angstrom": 0.066, "dopants": {"Mg": {"effective_coordination_number": 3.95, "oxygen_bond_angstrom": 1.974, "share_of_its_oxygens_on_Si": 0.71, "share_of_its_oxygens_on_Hf": 0.29}, "Ti": {"effective_coordination_number": 4.75, "oxygen_bond_angstrom": 1.907, "share_of_its_oxygens_on_Si": 0.23, "share_of_its_oxygens_on_Hf": 0.69}}, "Si_O_Si_bridges": 41, "oxygens_on_one_Si": 14, "O_O_bonds": 0}, "structure_from_the_learned_potentials": {"cell_angstrom": [10.5, 10.5, 28.0], "elements": "Si O Si O O O O O O Si O O O O Si Si O Si O Si O O O O Si O Si Si O O Si O O Si Si Si O O O Si O Si O O O Si Si Si Si O O O O O O O O O O O Si Si O O Si O O Si O O O O Hf O O O O O O O O O O O Hf Hf Hf O Hf O O O O O Hf Hf O O Hf O Hf O O O Hf O O O O Hf Hf O O Hf O O O O Hf Hf O O Hf Hf O O Hf O O Hf O O O Hf Hf O O O Hf O Hf O Hf O O O O Ti Ti Mg Ti Ti Ti O O O Mg O O Ti O O O O O O", "tags": "1110101011001010111000011000011000001001101011011110011011100010000111001111212221121112122211122121222212112221222121112112111221111221122122221111111111111111111111", "positions_angstrom": [[6.28, 6.93, 10.371], [10.167, 1.133, 10.02], [4.773, 2.486, 14.094], [9.895, 1.526, 5.982], [0.536, 4.939, 13.059], [2.95, 8.216, 5.26], [5.152, 5.916, 10.938], [3.954, 6.67, 8.685], [8.124, 1.52, 11.914], [1.937, 5.703, 12.751], [7.539, 0.433, 5.214], [5.524, 9.154, 5.185], [1.558, 7.0, 11.652], [8.316, 4.594, 7.626], [8.978, 0.489, 10.901], [4.426, 3.384, 8.508], [1.583, 1.578, 13.34], [7.22, 4.627, 8.787], [1.905, 2.172, 10.57], [0.412, 2.685, 6.525], [1.203, 8.597, 7.172], [1.874, 0.763, 8.15], [1.94, 2.366, 6.109], [5.599, 8.282, 9.776], [8.675, 6.694, 12.118], [10.326, 4.081, 5.96], [7.068, 9.426, 5.656], [8.041, 10.284, 8.255], [0.317, 2.795, 8.154], [7.33, 7.383, 11.544], [2.577, 1.737, 12.052], [9.375, 7.399, 7.206], [2.1, 6.208, 6.755], [9.219, 7.242, 5.588], [4.06, 9.236, 5.915], [2.875, 1.327, 6.96], [8.216, 8.379, 16.086], [3.12, 4.274, 8.18], [8.546, 5.795, 5.263], [7.906, 1.506, 13.602], [7.123, 6.206, 9.213], [1.636, 7.568, 5.982], [9.679, 9.933, 11.913], [5.764, 4.244, 8.155], [7.665, 3.674, 9.945], [4.59, 4.437, 11.414], [8.265, 1.59, 6.091], [4.203, 8.248, 8.937], [0.577, 6.811, 10.296], [4.479, 3.364, 10.165], [7.901, 10.305, 9.872], [0.289, 7.352, 5.055], [3.415, 0.221, 5.916], [9.7, 6.286, 10.921], [3.022, 8.785, 9.873], [9.588, 9.929, 7.919], [5.817, 4.05, 12.436], [6.325, 1.829, 13.906], [2.532, 6.353, 14.093], [7.849, 1.303, 7.67], [10.303, 8.498, 7.969], [2.657, 5.803, 8.229], [1.402, 5.883, 9.284], [7.112, 9.356, 7.288], [8.732, 4.411, 6.082], [4.313, 8.902, 7.466], [8.168, 8.371, 5.054], [0.98, 1.722, 9.242], [3.229, 0.281, 11.835], [0.146, 8.167, 9.524], [4.19, 2.051, 7.606], [7.878, 3.098, 5.589], [4.095, 9.643, 17.565], [5.907, 0.462, 17.369], [0.686, 6.066, 19.172], [10.026, 8.67, 18.085], [0.662, 4.12, 22.945], [4.09, 0.551, 19.231], [4.164, 4.12, 22.945], [0.664, 9.369, 22.946], [9.416, 1.711, 20.936], [6.356, 5.839, 17.211], [2.33, 0.67, 17.099], [7.664, 9.368, 22.945], [5.877, 1.917, 18.759], [2.751, 8.907, 11.843], [5.86, 7.15, 18.79], [4.165, 9.369, 22.945], [2.608, 6.808, 18.552], [5.915, 9.686, 21.126], [5.912, 1.713, 20.936], [9.415, 9.686, 21.125], [4.314, 5.657, 19.151], [3.543, 9.293, 15.544], [4.0, 7.487, 14.783], [2.413, 8.218, 22.516], [4.161, 6.929, 22.883], [9.29, 0.503, 17.329], [9.415, 2.969, 22.518], [8.579, 0.166, 14.173], [4.164, 5.554, 21.415], [7.666, 4.12, 22.946], [7.666, 6.927, 22.886], [4.166, 1.679, 22.892], [9.302, 7.08, 18.914], [2.414, 4.438, 21.127], [9.329, 7.68, 13.28], [5.84, 8.479, 17.134], [9.415, 4.433, 21.123], [5.914, 2.969, 22.519], [9.415, 8.218, 22.517], [7.633, 0.559, 19.279], [0.664, 6.927, 22.89], [4.166, 0.307, 21.42], [2.408, 6.964, 20.932], [2.084, 8.652, 17.778], [0.665, 1.678, 22.891], [1.365, 9.352, 13.378], [7.612, 9.743, 17.554], [2.236, 0.301, 14.805], [2.416, 1.716, 20.937], [4.174, 8.244, 19.047], [9.367, 1.858, 18.794], [2.414, 2.971, 22.52], [0.662, 0.542, 19.209], [3.865, 6.596, 16.712], [2.376, 1.831, 18.789], [5.916, 4.436, 21.127], [5.915, 6.962, 20.934], [4.426, 4.594, 17.045], [9.159, 3.326, 17.383], [9.276, 5.737, 17.475], [3.966, 2.988, 18.315], [7.666, 0.304, 21.418], [0.664, 5.556, 21.416], [0.742, 3.062, 18.645], [7.587, 8.298, 18.988], [7.664, 1.677, 22.888], [0.666, 0.306, 21.419], [7.611, 5.749, 19.351], [7.666, 5.553, 21.416], [9.418, 6.962, 20.934], [5.914, 8.219, 22.515], [2.415, 9.69, 21.128], [7.637, 3.069, 19.286], [3.078, 4.874, 11.955], [4.871, 3.915, 15.008], [9.625, 4.494, 14.248], [9.949, 9.401, 13.626], [6.454, 5.002, 13.98], [0.374, 4.568, 17.484], [7.281, 6.891, 15.863], [0.6, 9.94, 17.434], [8.722, 2.901, 13.935], [3.877, 2.599, 12.666], [6.184, 3.42, 17.357], [7.635, 3.573, 11.749], [4.147, 8.228, 12.928], [5.926, 6.824, 14.614], [7.725, 4.358, 17.94], [2.221, 4.966, 17.444], [8.127, 5.396, 15.186], [3.894, 1.455, 14.963], [0.234, 4.392, 15.658], [8.279, 5.237, 12.748], [0.482, 10.021, 15.586]]}, "structure_after_r2SCAN": {"cell_angstrom": [10.5, 10.5, 28.0], "elements": "Si O Si O O O O O O Si O O O O Si Si O Si O Si O O O O Si O Si Si O O Si O O Si Si Si O O O Si O Si O O O Si Si Si Si O O O O O O O O O O O Si Si O O Si O O Si O O O O Hf O O O O O O O O O O O Hf Hf Hf O Hf O O O O O Hf Hf O O Hf O Hf O O O Hf O O O O Hf Hf O O Hf O O O O Hf Hf O O Hf Hf O O Hf O O Hf O O O Hf Hf O O O Hf O Hf O Hf O O O O Ti Ti Mg Ti Ti Ti O O O Mg O O Ti O O O O O O", "tags": "1110101011001010111000011000011000001001101011011110011011100010000111001111212221121112122211122121222212112221222121112112111221111221122122221111111111111111111111", "positions_angstrom": [[6.23, 6.881, 10.356], [10.135, 1.07, 10.003], [4.672, 2.235, 14.001], [9.895, 1.526, 5.982], [0.458, 4.708, 12.859], [2.95, 8.216, 5.26], [5.125, 5.826, 10.897], [3.954, 6.67, 8.685], [8.063, 1.368, 11.849], [1.84, 5.522, 12.627], [7.539, 0.433, 5.214], [5.524, 9.154, 5.185], [1.464, 6.85, 11.583], [8.316, 4.594, 7.626], [8.964, 0.369, 10.865], [4.426, 3.384, 8.508], [1.43, 1.456, 13.314], [7.217, 4.62, 8.77], [1.877, 2.038, 10.569], [0.412, 2.685, 6.525], [1.203, 8.597, 7.172], [1.874, 0.763, 8.15], [1.94, 2.366, 6.109], [5.55, 8.258, 9.818], [8.616, 6.527, 12.028], [10.326, 4.081, 5.96], [7.068, 9.426, 5.656], [8.041, 10.284, 8.255], [0.317, 2.795, 8.154], [7.272, 7.278, 11.552], [2.468, 1.592, 12.053], [9.375, 7.399, 7.206], [2.1, 6.208, 6.755], [9.219, 7.242, 5.588], [4.06, 9.236, 5.915], [2.875, 1.327, 6.96], [8.13, 8.103, 15.808], [3.12, 4.274, 8.18], [8.546, 5.795, 5.263], [7.812, 1.301, 13.517], [7.092, 6.199, 9.19], [1.636, 7.568, 5.982], [9.625, 9.779, 11.85], [5.764, 4.244, 8.155], [7.659, 3.639, 9.9], [4.56, 4.354, 11.342], [8.265, 1.59, 6.091], [4.192, 8.248, 8.921], [0.488, 6.718, 10.222], [4.453, 3.26, 10.135], [7.867, 10.217, 9.852], [0.289, 7.352, 5.055], [3.415, 0.221, 5.916], [9.603, 6.168, 10.788], [2.973, 8.801, 9.802], [9.588, 9.929, 7.919], [5.758, 3.872, 12.338], [6.228, 1.614, 13.801], [2.372, 6.141, 14.008], [7.849, 1.303, 7.67], [10.303, 8.498, 7.969], [2.657, 5.803, 8.229], [1.361, 5.833, 9.225], [7.112, 9.356, 7.288], [8.732, 4.411, 6.082], [4.313, 8.902, 7.466], [8.168, 8.371, 5.054], [0.945, 1.68, 9.218], [3.112, 0.102, 12.024], [0.128, 8.132, 9.525], [4.19, 2.051, 7.606], [7.878, 3.098, 5.589], [4.011, 9.278, 17.33], [5.813, 0.098, 17.112], [0.593, 5.672, 18.912], [9.936, 8.279, 17.822], [0.567, 3.699, 22.678], [3.995, 0.165, 18.976], [4.068, 3.699, 22.678], [0.568, 8.948, 22.678], [9.32, 1.29, 20.669], [6.253, 5.477, 16.978], [2.211, 0.331, 16.863], [7.568, 8.947, 22.678], [5.781, 1.542, 18.505], [2.664, 8.725, 11.749], [5.759, 6.772, 18.542], [4.069, 8.948, 22.678], [2.516, 6.449, 18.303], [5.819, 9.265, 20.858], [5.817, 1.292, 20.669], [9.32, 9.264, 20.858], [4.22, 5.279, 18.92], [3.459, 9.001, 15.336], [3.923, 7.203, 14.599], [2.318, 7.797, 22.249], [4.065, 6.507, 22.616], [9.192, 0.144, 17.095], [9.319, 2.548, 22.251], [8.471, -0.032, 14.1], [4.069, 5.132, 21.148], [7.571, 3.698, 22.679], [7.571, 6.506, 22.619], [4.07, 1.258, 22.625], [9.208, 6.704, 18.661], [2.318, 4.017, 20.86], [9.323, 7.455, 13.193], [5.751, 8.103, 16.866], [9.319, 4.012, 20.856], [5.819, 2.547, 22.252], [9.319, 7.797, 22.25], [7.534, 0.164, 19.027], [0.569, 6.506, 22.622], [4.07, -0.114, 21.153], [2.313, 6.543, 20.665], [1.997, 8.297, 17.556], [0.569, 1.257, 22.624], [1.264, 9.135, 13.233], [7.52, 9.398, 17.294], [2.158, 0.056, 14.621], [2.32, 1.295, 20.67], [4.088, 7.878, 18.811], [9.282, 1.491, 18.536], [2.319, 2.549, 22.253], [0.569, 0.144, 18.961], [3.775, 6.278, 16.536], [2.287, 1.466, 18.545], [5.82, 4.015, 20.86], [5.82, 6.541, 20.666], [4.307, 4.251, 16.861], [9.086, 2.966, 17.132], [9.194, 5.365, 17.248], [3.884, 2.612, 18.119], [7.57, -0.118, 21.151], [0.568, 5.134, 21.149], [0.653, 2.676, 18.411], [7.493, 7.905, 18.696], [7.569, 1.256, 22.62], [0.57, -0.115, 21.152], [7.516, 5.352, 19.095], [7.571, 5.132, 21.149], [9.322, 6.54, 20.667], [5.819, 7.798, 22.248], [2.32, 9.269, 20.861], [7.553, 2.672, 19.021], [3.039, 4.753, 11.865], [4.769, 3.669, 14.877], [9.549, 4.289, 14.063], [9.871, 9.193, 13.56], [6.405, 4.698, 13.902], [0.281, 4.215, 17.263], [7.148, 6.632, 15.666], [0.517, 9.568, 17.219], [8.591, 2.72, 13.847], [3.77, 2.44, 12.625], [6.083, 3.052, 17.127], [7.568, 3.382, 11.665], [4.058, 7.948, 12.762], [5.831, 6.522, 14.405], [7.629, 3.986, 17.676], [2.162, 4.58, 17.23], [8.046, 5.144, 15.049], [3.819, 1.196, 14.879], [0.18, 4.122, 15.448], [8.235, 5.055, 12.627], [0.38, 9.71, 15.38]]}, "run_times": ["melt and quench of 2 cells with the learned potential PET-MAD, 64 runs (166 atoms): 2,293 to 5,733 s each on 4 vCPUs (AMD EPYC, Intel Xeon).", "r²SCAN relaxation, 127 runs (166 atoms): 90 to 1,188 s each on 16 vCPUs (AMD EPYC, Intel Xeon).", "HSE06 single point, 4 runs (166 atoms): 429 to 590 s each on 16 vCPUs (AMD EPYC)."]}